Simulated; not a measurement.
{"formula": "Y2MgFeC", "space_group": "P4/mmm", "property": "altermagnetism and spin splitting", "method": {"name": "r²SCAN", "program": "dft", "known_error": "Its classing of a given order agreed with a second analysis for all 137 antiferromagnets in our tests, so it is as sure as the calculated order and structure."}, "notes": ["In the calculated order, spins are opposed in all of the Fe–Fe pairs at 3.79 Å and in none at 5.07 Å. The real crystal's pattern can be another.", "The remaining notes are on the crystal's structure and ground state.", "r²SCAN puts the magnetic metals Cr, Fe and Co too low in energy beside many of their compounds, so one that has been made can seem unstable, most of all where that element is among its competing phases.", "r²SCAN can give a metal moments that are too large, or that the real one lacks, and can choose the wrong order."], "structure": {"cell": {"a": 5.069, "c": 3.791}, "sites": [["Y", "2e", 0, 0.5, 0.5], ["Mg", "1a", 0, 0, 0], ["Fe", "1c", 0.5, 0.5, 0], ["C", "1d", 0.5, 0.5, 0.5]], "relaxed_in": "r²SCAN", "starting_structure": "a calculated one from the Open Quantum Materials Database"}, "values": {"is_altermagnet": false, "largest_spin_moment_within_a_sphere_μB": 2.03}, "ground_state": {"method": "r²SCAN", "program": "dft", "energy_above_hull_meV_per_atom": 57, "magnetic_order": "antiferromagnetic"}, "notes_on_the_results": {"notes": ["It isn't an altermagnet, since a translation takes one spin's atoms to the other's, which makes the two spins' bands the same at every k-point. None of the orders that were searched is one."]}}